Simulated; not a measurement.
{"series": "the O 1s line of a film, from that of the amorphous ZrO₂ beside it, by the film", "what_changes": "the film or its model, and with it the interfaces' bonds and dipoles", "about": "These values are gathered from the members' own records, and the series may have further members that aren't given here. A pair of members is compared in the methods that have both. The methods disagree on it if two put it in opposite orders, each by more than any stated margin, and it's otherwise too close to tell if one is within that margin. Signs are counted likewise. A percentage is null where the mean size is within the margin. Agreement between methods doesn't show that they're right.", "quantities": [{"quantity": "the shift between their mean lines, in eV", "methods_and_checks": ["XPS binding energies by ΔSCF in VASP 6.6.1, with plane waves to 420 eV and PAW potentials, in the screened hybrid HSE06, the meta-GGA r²SCAN and the GGA PBEsol, each self-consistent. A binding energy is the total energy with one core electron taken from one atom, less the ground state's, with the atoms held. The valence electrons relax about the hole. The hole is spherical and has no spin, and the other core electrons are frozen, so there are no multiplets, spin–orbit splittings, satellites or widths. The structures were relaxed beforehand in our DFT code's HSE06. The runs have the one k-point (¼, ¼, ¼). The electron leaves the cell, and the hole's periodic images are removed by this study's own solution of Komsa and Pasquarello's model, with the layers' calculated optical permittivities. That leaves a lone hole at its nearest interface, with the thick layer on each side going on for ever, and with any layer of under 8.5 Å between them as it is. No layer has free carriers. Each binding energy is calculated as a difference from the same line in a gas, and put on an absolute scale by the measured O 1s at 539.9 eV in H₂O (as given in Huang, J. Chem. Theory Comput., 20, 7990, 2024). A shift uses no measured value. The valence edge of amorphous ZrO₂ is its bulk's, at the layer's middle in the clean stack, in each functional's own bands, and a crystal's includes spin–orbit coupling. Its distance from this cell's last filled level is our DFT code's, with r²SCAN's for PBEsol. A measurement from the Fermi level is higher by that level's height over the edge. Against measurements, this study's HSE06 values (r²SCAN's at metals) were off on average by 0.32 eV (28.4%) in 55 shifts of atoms at interfaces or defects (with the right sign in 50 of the 51 of 0.3 eV or more), 0.33 eV (12.1%) in 16 shifts between layers (with the right sign in 16 of the 16 of 0.3 eV or more) and 0.42 eV (42% of a typical shift of 1 eV) in 38 lines counted from another element's or from a metal's Fermi level. Our marks are 25% with nine right signs in ten for each of the first two groups, and 0.5 eV for the third. By those, the first misses. Without GeO₂'s values, whose miss led us to change Ge's PAW file, the first group was 0.29 eV (26.6%) off, and the first misses. 49 more measured values have no calculated one. A measured peak's assignment to a bonding is itself often inferred, and some were measured on another shell, as Ga's and Ge's 3d. Of the shifts in the first two groups, O's 12 were 0.50 eV (32.1%) off. As a test of the frozen core, HSE06's shifts between gas molecules were set against all-electron ΔSCF in PySCF: O 1s was, on average over 15 shifts, 0.02 eV (1%) off. Each value is a layer's mean, in one small model, and atoms of one bonding differ by a few tenths of an eV in a glass. The core is frozen but for the hole."], "members": [{"member": "amorphous Al₂O₃, in a stack of amorphous ZrO₂ on amorphous Al₂O₃", "HSE06": 0.86, "r²SCAN": 0.94, "PBEsol": 0.85}, {"member": "amorphous SiO₂, in a stack of amorphous ZrO₂ on amorphous SiO₂", "HSE06": 1.91, "r²SCAN": 1.99, "PBEsol": 1.88}], "agreement": {"margin": 0.1, "all methods": {"on_each_member's_sign": {"agree": 2, "disagree": 0}, "on_each_pair's_order": {"agree": 1, "disagree": 0}}, "r²SCAN against HSE06": {"on_each_member's_sign": {"agree": 2, "disagree": 0}, "on_each_pair's_order": {"agree": 1, "disagree": 0}, "mean_difference": 0.08, "mean_absolute_difference_as_percent_of_the_mean_size": 5.8, "mean_absolute_difference_in_changes_between_members_as_percent_of_their_mean_size": 0.0}, "PBEsol against HSE06": {"on_each_member's_sign": {"agree": 2, "disagree": 0}, "on_each_pair's_order": {"agree": 1, "disagree": 0}, "mean_difference": -0.02, "mean_absolute_difference_as_percent_of_the_mean_size": 1.4, "mean_absolute_difference_in_changes_between_members_as_percent_of_their_mean_size": 1.9}}}]}